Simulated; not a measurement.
{"formula": "LiMo2O3(PO4)2", "space_group": "P2_1/m", "property": "band gap", "method": {"name": "HSE06, without phonons or spin–orbit coupling", "program": "dft", "known_error": "In our one test on a magnet of a 4d or 5d metal HSE06's gap was about 2 eV wider than the measured one, and in 44 magnetic insulators of 3d metals it missed by 0.7 eV on average."}, "notes": ["The least direct gap is taken within one spin.", "An atomic sphere holds only a third to three quarters of a 4d or 5d ion's spin.", "Coordinates of k are in the reciprocal axes of the conventional cell.", "The remaining notes are on the crystal's structure and ground state.", "The gap in r²SCAN+U may be too narrow, but a U on Mo or W can also open a gap in a crystal that is really a metal.", "r²SCAN+U can choose the wrong magnetic order, or give one to a crystal that really has none.", "A U can give moments to a compound with one d electron that really has none, as it does the metal SrVO₃, and VO₂, whose ions really pair."], "caution": "Some of these results are doubtful; see the notes after them.", "structure": {"cell": {"a": 7.777, "b": 12.71, "c": 8.53, "beta": 107.33}, "sites": [["Li", "2a", 0, 0, 0], ["Li", "2e", 0.3424, 0.25, 0.5368], ["Mo", "2e", 0.1837, 0.25, 0.1533], ["Mo", "2e", 0.7608, 0.25, 0.8107], ["Mo", "4f", 0.2283, 0.5019, 0.6545], ["P", "2e", 0.1776, 0.25, 0.7552], ["P", "2e", 0.6381, 0.25, 0.4014], ["P", "4f", 0.3147, 0.0087, 0.2644], ["O", "2c", 0, 0, 0.5], ["O", "2e", 0.1468, 0.25, 0.3398], ["O", "2e", 0.2597, 0.25, 0.9398], ["O", "2e", 0.4572, 0.25, 0.2682], ["O", "2e", 0.5942, 0.25, 0.8954], ["O", "2e", 0.5982, 0.25, 0.5697], ["O", "2e", 0.9582, 0.25, 0.0233], ["O", "2e", 0.9742, 0.25, 0.7069], ["O", "4f", 0.1624, 0.5152, 0.8243], ["O", "4f", 0.2059, 0.5906, 0.1918], ["O", "4f", 0.2058, 0.0949, 0.1433], ["O", "4f", 0.2478, 0.1562, 0.6744], ["O", "4f", 0.2507, 0.6532, 0.6097], ["O", "4f", 0.3159, 0.0334, 0.4371], ["O", "4f", 0.4965, 0.5026, 0.7562]], "relaxed_in": "r²SCAN+U (U = 2.7 eV on Mo)", "starting_structure": "a calculated one from the Materials Project"}, "values": {"band_gap_eV": 1.73, "gap_type": "between opposite spins", "valence_top_at": "zone-boundary point k = (0.5, 0.5, 0)", "conduction_bottom_at": "zone-boundary point k = (0, 0, 0.5)", "least_direct_gap_eV": 1.77, "least_direct_gap_at": "zone-boundary point k = (0, 0.5, 0.5)", "sizes_of_the_largest_moments_within_atomic_spheres_μB": {"Mo": 0.38, "O": 0.13}}, "ground_state": {"method": "r²SCAN+U", "program": "dft", "energy_above_hull_meV_per_atom": 3, "band_gap_eV": 1.45, "magnetic_order": "ferrimagnetic", "kind_of_order_is_decided_in_this_method": false}, "notes_on_the_results": {"notes": ["The valence top is in the majority spin, and the conduction bottom in the other.", "HSE06 can hold up moments and open a false gap in a compound of a 4d or 5d metal that is really a metal, as many ruthenates and molybdates are.", "The remaining notes are on the crystal's structure and ground state.", "The magnetic order is undecided, since the lowest states are too close to rank with confidence.", "The gap depends on the order: in r²SCAN+U and on the same k-points, another state, with opposed spins and no net moment, has a gap that is 0.17 eV narrower."]}, "run_times": {"this_property": ["HSE06 single point with band energies, 2 runs (64 atoms, 12 k-points, bands at 7 k-points, spin-polarised): 2.0 to 2.2 min each on 32 vCPUs (AMD EPYC).", "PBEsol+U single point, 2 runs (64 atoms, 4 k-points, spin-polarised): 19 to 22 s each on 4 vCPUs (AMD EPYC).", "PBEsol+U search for the lowest filling of the orbitals (64 atoms, 4 k-points, spin-polarised, light settings): 1.7 min on 16 vCPUs (AMD EPYC).", "Together these used 2.7 vCPU-hours."]}}